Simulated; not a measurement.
{"formula": "Tl3As2F9", "space_group": "P-3m1", "property": "effective masses", "method": {"name": "r²SCAN without spin–orbit coupling or phonons, as the bare bands' conductivity masses, averaged over each edge's carriers at 300 K", "program": "The DFT code and BoltzTraP2 26.3.1", "known_error": "Without spin–orbit coupling, masses in compounds of Tl, Pb, Bi, Po or At can be far off, and in our tests on two lead chalcogenides were about four times the measured ones or more."}, "notes": ["A carrier's mass is the harmonic mean over directions.", "The distance to the next band is the least at one k-point, among the states within 0.1 eV of the edge.", "Spin–orbit coupling on its heavy atoms can change the masses markedly.", "The remaining notes are on the crystal's structure and ground state.", "Without spin–orbit coupling, the gap in r²SCAN of a halide of Tl or Pb is typically about 10% too narrow.", "With spin–orbit coupling a gap in r²SCAN is usually too narrow, so it needn't be nearer the real one than the gap without."], "values": {"electron_mass_mₑ": 0.94, "electron_masses_by_direction_mₑ": {"in the ab plane": 0.97, "along c": 0.89}, "electron_density_of_states_mass_mₑ": 2.1, "effective_density_of_conduction_states_at_300_K_per_cm3": 7.7e+19, "conduction_bottom_at": "L", "distance_to_the_next_conduction_band_eV": 0.37, "hole_mass_mₑ": 1.2, "hole_masses_by_direction_mₑ": {"in the ab plane": 0.89, "along c": 3.3}, "hole_density_of_states_mass_mₑ": 1.3, "effective_density_of_valence_states_at_300_K_per_cm3": 3.6e+19, "valence_top_at": "Γ", "distance_to_the_next_valence_band_eV": 2.24}, "structure": {"cell": {"a": 6.472, "c": 7.345}, "sites": [["Tl", "1a", 0, 0, 0], ["Tl", "2d", "1/3", "2/3", 0.3034], ["As", "2d", "1/3", "2/3", 0.8153], ["F", "3e", 0.5, 0, 0], ["F", "6i", 0.1992, 0.8008, 0.6714]], "relaxed_in": "r²SCAN", "starting_structure": "a calculated one from the Alexandria database"}, "ground_state": {"method": "r²SCAN", "program": "dft", "energy_above_hull_meV_per_atom": 78, "magnetic_order": "none"}, "run_times": {"this_property": ["r²SCAN single point with band energies (14 atoms, 36 k-points, bands at 31 k-points): 12 s on 4 vCPUs (Intel Xeon).", "r²SCAN single point with band energies, 4 runs (14 atoms, 36 k-points): from 7 s (bands at 207 k-points) to 15 s (bands at 252 k-points) on 16 vCPUs, summing to 48 s.", "BoltzTraP2, band interpolation and Boltzmann transport (14 atoms, 4 bands, 450 irreducible k-points): 3 s on 4 vCPUs (AMD EPYC).", "Together these used 14 vCPU-minutes."]}}